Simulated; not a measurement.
{"formula": "SrCuF4", "space_group": "I4_1/a", "property": "band gap", "method": {"name": "HSE06, without phonons or spin–orbit coupling", "program": "dft", "known_error": "In our tests on 44 magnetic insulators of 3d metals, HSE06 missed the measured gap, mostly an edge of absorption, by 0.7 eV on average, and was usually too wide."}, "notes": ["Excitations within a partly filled d shell can absorb light far below this gap.", "Coordinates of k are in the reciprocal axes of the conventional cell.", "The remaining notes are on the crystal's structure and ground state.", "r²SCAN can choose the wrong magnetic order, or give one to a crystal that really has none."], "structure": {"origin_choice": 2, "cell": {"a": 5.653, "c": 10.73}, "sites": [["Sr", "4a", 0, 0.25, 0.125], ["Cu", "4b", 0, 0.25, 0.625], ["F", "16f", 0.1334, 0.0395, 0.3224]], "relaxed_in": "r²SCAN", "starting_structure": "a calculated one from the Alexandria database"}, "values": {"band_gap_eV": 5.36, "gap_type": "direct", "valence_top_at": "zone-boundary point k = (0, 0, 1)", "conduction_bottom_at": "zone-boundary point k = (0, 0, 1)", "least_direct_gap_eV": 5.36, "sizes_of_the_largest_moments_within_atomic_spheres_μB": {"Cu": 0.82}}, "ground_state": {"method": "r²SCAN", "program": "dft", "energy_above_hull_meV_per_atom": 74, "band_gap_eV": 2.14, "magnetic_order": "antiferromagnetic"}, "notes_on_the_results": {"notes": ["The remaining notes are on the crystal's structure and ground state.", "The crystal lies 74 meV per atom above another structure of this formula, a measured one (COD 1534089) in space group I4/mcm."]}, "run_times": {"this_property": ["HSE06 single point with band energies (12 atoms, 4×4×4 k-mesh, bands at 1 k-point, spin-polarised): 34 s on 16 vCPUs (Intel Xeon)."]}}